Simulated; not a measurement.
{"formula": "NiRuGe", "space_group": "Cm", "property": "optical response and colour of a metal", "method": {"name": "r²SCAN", "program": "dft", "known_error": "In our tests on 21 metals, its reflectance near 633 nm missed the measured one by 4 percentage points in the median, but by 19 to 28 in copper, TiN and AuAl₂, and in an earlier test by 38 in VN."}, "notes": ["The spectrum is that of independent particles, without local fields or spin–orbit coupling. The free electrons' damping isn't calculated, but taken as 0.1 eV. The transitions between bands are smeared by 0.1 eV, and their lifetimes, which would smooth peaks and dips, are left out.", "A reflectance is a flat surface's at normal incidence, and the colour is that of its mirror reflection in daylight. They and ε are means over polarisations. The film is free-standing and has that mean ε, and the sunlight is AM1.5G. The sphere is far smaller than the wavelength, and a value for a range is a mean over photon energy.", "The lowest plasmon is taken as the first energy at which ε₁ rises through zero with an ε₂ under 2, or under 5 if that zero is sharp. The strongest peak of energy loss can lie far higher. Over 8 eV ε₁ often grazes zero, so the plasmon can be many eV wide, and another zero could have counted. Its energy hasn't been tested against measurement."], "values": {"unscreened_plasma_energy_of_free_electrons_eV": 3.58, "least_unscreened_plasma_energy_over_polarisations_eV": 2.72, "polarisation_of_plasmon_and_onset": "in the direction in which the crystal conducts best", "lowest_plasmon_eV": 21.72, "interband_onset_eV": null, "reflectance_percent": {"450 nm": 52, "550 nm": 57, "633 nm": 59, "650 nm": 59}, "permittivity_at_633_nm": {"ε1": -2.2, "ε2": 25}, "interband_ε2": {"0.5 eV": 81, "0.75 eV": 53, "1 eV": 48, "1.25 eV": 37, "1.5 eV": 30, "2 eV": 24, "3 eV": 14, "5 eV": 8.0}, "plasmonic_quality_−ε1/ε2_at_633_nm": 0.09, "colour_CIELAB": {"L*": 80, "a*": 0, "b*": 5, "C*": 5}, "sunlight_absorbed_by_an_opaque_piece_percent": 40, "daylight_through_a_10_nm_film_percent": 21, "width_of_hyperbolic_range_eV": 0.0, "absorption_of_a_small_sphere_in_water_um2_per_um3": {"400 to 700 nm": 15, "700 to 1350 nm": 4.2}, "mean_interband_ε2_from_800_to_2500_nm": 47}, "structure": {"cell": {"a": 7.813, "b": 3.848, "c": 5.159, "beta": 99.07}, "sites": [["Ni", "2a", 0, 0, 0], ["Ni", "2a", 0.3192, 0, 0.1571], ["Ru", "2a", 0.3625, 0, 0.6746], ["Ru", "2a", 0.6434, 0, 0.3679], ["Ge", "2a", 0.6801, 0, 0.8831], ["Ge", "2a", 0.9717, 0, 0.4552]], "relaxed_in": "r²SCAN", "starting_structure": "a calculated one from the Alexandria database"}, "ground_state": {"method": "r²SCAN", "program": "dft", "energy_above_hull_meV_per_atom": 88, "magnetic_order": "none"}, "notes_on_the_results": {"notes": ["The free electrons' plasma energy is 3.58 eV (4.1 along a, 3.8 along b and 2.7 perpendicular to the ab plane). The plasmon is given for light polarised in the direction in which the crystal conducts best. That polarisation's ε₁ first rises through zero at 2.90 eV, but with an ε₂ of 14 that is too damped to count as a plasmon. The lowest zero that is sharp, or has little loss, is the plasmon at 21.72 eV.", "Up to 8 eV, the mean ε₂ of the transitions between bands has a local peak of 9.9 at 6.5 eV. For light polarised in the direction in which the crystal conducts best, the ε₂ of the transitions between bands is already over 1 at 0.3 eV, the lowest energy that is looked at, so no onset is given. A clear window, in which it stays under 1 just above the plasmon, is looked for only where the plasmon lies under 5 eV.", "At 633 nm, depending on the polarisation, the reflectance runs from 57 to 62%, a contrast of 5 points.", "The absorption of a small sphere of it in water has no strong, clear peak between 0.5 and 5 eV, but rises to 52 μm² per μm³ by 5 eV. The sphere's plasmon needs ε₁ near −3.5 and a small ε₂.", "From 2.90 eV to 5.28 eV, ε₁ is negative for one polarisation and positive for another, and that is the widest of several such stretches. But to count as hyperbolic it has to be larger in size than ε₂ in both, and no such range is 0.05 eV wide. Within that stretch it comes nearest at 4.33 eV, where ε is −1.3 + 11i at 31° from c and 1.1 + 8.6i at 41° from a."]}, "run_times": {"this_property": ["r²SCAN single point with independent-particle optics (6 atoms, 847 k-points, 94 bands, k·p interpolation between the k-points): 3.6 min on 4 vCPUs (Intel Xeon)."]}}